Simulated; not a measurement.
{"material": "5 layers of WSe₂, stacked as AbA CaC BcB CaC AbA", "series": ["5 layers of WSe₂: the stacking changes"], "method": "Plane-wave PAW DFT in VASP, with static nuclei and a dipole correction, for a free-standing stack. It's relaxed in r²SCAN+rVV10 at 380 eV and 12×12 k-points, and again in each of rev-vdW-DF2, optB86b-vdW and LDA, on that method's own lattice. The lattice is the lone layer's. HSE06-D3(BJ) gives single points on the r²SCAN+rVV10 structures, at 350 eV and 6×6 k-points. Levels are generalised Kohn–Sham ones, on the mesh and the lines of symmetry, or for HSE06 on its mesh and at the main method's edges and valleys. Spin–orbit coupling is left out unless it's named, and starts with spin were tried in r²SCAN+rVV10. Each layer's type of structure is assumed, and it may never have been made in that form. The stacking is chosen, and keeps its threefold symmetry. It needn't be the lowest. The FFT grids are set by hand, so that compared runs share them, and VASP warns wherever one is under its accurate size.", "definitions": "A stacking's letters are its planes' sites from the bottom, with capitals for the anions and a space between layers. Two layers are parallel if the sites run the same way from the first plane of each to its second. The binding energy is against the layers alone on the same lattice, per area of one interface, and a spacing is between the facing planes of atoms. The potential's step is the electrostatic potential in the vacuum above less that below, and so is positive where the dipole points up. An electron's vacuum level is that much higher below than above. The polarisation is the dipole per area, which is ε₀ times the step. The moved electrons are those that cross the middle of a gap as the layers are put together.", "known_errors": ["Against measurements, r²SCAN+rVV10's mean absolute error, as a share of their mean, is 16% for the steps of BN's and four dichalcogenides' parallel stacks of 2 to 6 layers (chiefly Wang et al., arXiv:2108.07659, and Cao et al., arXiv:2407.20303; 14 values, mostly too low; 18% in changes between like cases, with 13 of 16 the right way; mark met); 0.3% for hexagonal layers' lattice constants, against their bulk crystals' (11 values, mostly too high; 2.2% in changes between like cases, with 53 of 53 the right way; mark met); 1.6% for the distances between layers' middles, against their bulk crystals' (13 values, mostly too high; 3.4% in changes between like cases, with 67 of 67 the right way; mark met). The marks are our own, and were set beforehand.", "r²SCAN+rVV10's steps are 10% off measured ones in bilayers and 20% in thicker stacks, for BN and dichalcogenides. It puts MoS₂'s above those of WS₂, MoSe₂ and WSe₂, where the one study of all four puts it lowest.", "The LDA has no long-range dispersion. Its binding energies in an early sample of bilayers differ from r²SCAN+rVV10's by 34% (144 cases, mostly below, and 50% at worst).", "Band edges and gaps weren't checked against measurements. These methods' gaps, HSE06's included, are usually under a free layer's quasiparticle gap."], "layers": [{"layer": "WSe₂", "structure": "trigonal prismatic (H)", "r²SCAN+rVV10": {"own_lattice_constant_A": 3.303, "strain_percent": 0.0, "size_of_its_own_step_V": 0.0}}], "each_layer_against_the_one_below": ["parallel", "parallel", "parallel", "parallel"], "lattice_constant_A": {"r²SCAN+rVV10": 3.303, "rev-vdW-DF2": 3.299, "optB86b-vdW": 3.297, "LDA": 3.252}, "binding_energy_meV_per_A2": {"r²SCAN+rVV10": 21.88, "LDA": 12.44}, "spacings_from_the_bottom_A": {"r²SCAN+rVV10": [3.276, 3.269, 3.269, 3.276], "rev-vdW-DF2": [3.185, 3.186, 3.186, 3.185], "optB86b-vdW": [3.197, 3.198, 3.198, 3.197], "LDA": [3.079, 3.088, 3.088, 3.079]}, "potential's_step_mV": {"r²SCAN+rVV10": 0.0, "rev-vdW-DF2": 0.0, "optB86b-vdW": 0.0, "LDA": 0.0, "HSE06-D3(BJ)": 0.0}, "methods_agree_on_its_sign": "too small to tell", "polarisation_pC_per_m": {"r²SCAN+rVV10": 0.0, "rev-vdW-DF2": 0.0, "optB86b-vdW": 0.0, "LDA": 0.0, "HSE06-D3(BJ)": 0.0}, "rise_of_the_mean_potential_at_the_atoms_from_each_layer_to_the_next_mV": {"r²SCAN+rVV10": [54.7, 48.1, -48.1, -54.7], "rev-vdW-DF2": [62.1, 52.1, -52.1, -62.1], "rev-vdW-DF2 with spin–orbit coupling": [61.3, 51.5, -51.5, -61.3], "optB86b-vdW": [58.6, 49.6, -49.6, -58.6], "LDA": [78.0, 63.5, -63.5, -78.0], "HSE06": [52.2, 45.2, -45.2, -52.2]}, "electrons_moved_up_across_each_gap_1e12_per_cm2": {"r²SCAN+rVV10": [-1.5, -1.47, 1.47, 1.5]}, "gap_eV": {"r²SCAN+rVV10": 1.249, "rev-vdW-DF2": 1.059, "rev-vdW-DF2 with spin–orbit coupling": 0.893, "optB86b-vdW": 1.085, "LDA": 0.977, "HSE06": 1.641}, "valence_and_conduction_edges_against_the_vacuum_above_eV": {"r²SCAN+rVV10": [-5.122, -3.874], "rev-vdW-DF2": [-5.15, -4.09], "rev-vdW-DF2 with spin–orbit coupling": [-5.085, -4.192], "optB86b-vdW": [-5.11, -4.025], "LDA": [-5.143, -4.166], "HSE06": [-5.294, -3.652]}, "their_places": {"r²SCAN+rVV10": ["Γ, with 8%, 27%, 31%, 27% and 8% on the layers from the bottom", "0.56 of the way from Γ to K, with 6%, 23%, 42%, 23% and 6% on the layers from the bottom"], "rev-vdW-DF2 with spin–orbit coupling": ["K, with 50%, 0%, 0%, 0% and 50% on the layers from the bottom", "0.56 of the way from Γ to K, with 6%, 23%, 42%, 23% and 6% on the layers from the bottom"], "HSE06": ["Γ, with 8%, 26%, 32%, 26% and 8% on the layers from the bottom", "0.56 of the way from Γ to K, with 6%, 24%, 41%, 24% and 6% on the layers from the bottom"]}, "r²SCAN+rVV10_structure": {"cell_A": [[2.8606, -1.6516, 0.0], [2.8606, 1.6516, 0.0], [0.0, 0.0, 44.0]], "fractional_positions": {"Se": "0.0000 0.0000 0.1617; 0.0000 0.0000 0.2375; 0.6667 0.6667 0.3120; 0.6667 0.6667 0.3878; 0.3333 0.3333 0.4621; 0.3333 0.3333 0.5379; 0.6667 0.6667 0.6122; 0.6667 0.6667 0.6880; 0.0000 0.0000 0.7625; 0.0000 0.0000 0.8383", "W": "0.3333 0.3333 0.1996; 0.0000 0.0000 0.3499; 0.6667 0.6667 0.5000; 0.0000 0.0000 0.6501; 0.3333 0.3333 0.8004"}}, "run_times": ["r²SCAN+rVV10 relaxation in VASP, 3 runs (3 atoms): 64 to 112 s each on 8 vCPUs (AMD EPYC).", "r²SCAN+rVV10 relaxation in VASP (15 atoms): 743 s on 16 vCPUs (Intel Xeon).", "r²SCAN+rVV10 single point and bands in VASP (15 atoms): 406 s on 32 vCPUs (AMD EPYC).", "rev-vdW-DF2 relaxation in VASP, 2 runs (3 atoms): 71 to 74 s each on 8 vCPUs (AMD EPYC).", "rev-vdW-DF2 relaxation in VASP (15 atoms): 617 s on 16 vCPUs (Intel Xeon).", "rev-vdW-DF2 single point and bands in VASP (15 atoms): 244 s on 16 vCPUs (AMD EPYC).", "rev-vdW-DF2 single point and bands with spin–orbit coupling in VASP (15 atoms): 1,065 s on 32 vCPUs (AMD EPYC).", "optB86b-vdW relaxation in VASP, 2 runs (3 atoms): 71 to 81 s each on 8 vCPUs (AMD EPYC, Intel Xeon).", "optB86b-vdW relaxation in VASP (15 atoms): 259 s on 16 vCPUs (Intel Xeon).", "optB86b-vdW single point and bands in VASP (15 atoms): 264 s on 16 vCPUs (Intel Xeon).", "LDA relaxation in VASP, 2 runs (3 atoms): 26 to 29 s each on 8 vCPUs (AMD EPYC).", "LDA relaxation in VASP (15 atoms): 283 s on 16 vCPUs (AMD EPYC).", "LDA single point and bands in VASP (15 atoms): 148 s on 16 vCPUs (AMD EPYC).", "r²SCAN+rVV10 single points with spin in VASP (15 atoms): 919 s on 16 vCPUs (Intel Xeon).", "r²SCAN+rVV10 single points of the layers, together and alone, in VASP (15 atoms): 704 s on 16 vCPUs (AMD EPYC).", "HSE06-D3(BJ) single point in VASP (15 atoms): 976 s on 32 vCPUs (AMD EPYC)."]}